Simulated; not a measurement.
{"formula": "NaMgBr2Cl", "space_group": "Cmcm", "property": "spin–orbit splittings at the band edges", "method": {"name": "r²SCAN with spin–orbit coupling", "program": "dft", "known_error": "In our tests on 11 semiconductors with no atom heavier than tellurium, r²SCAN's split-off energies were typically 5% under the measured ones (in Carrier and Wei, arXiv:cond-mat/0403409), while its gaps are usually too narrow, and its spin splittings have had only one test against measurement (Sakano et al., arXiv:1205.3005)."}, "notes": ["The bands, and so the gap, were made self-consistent with spin–orbit coupling, with no atom moved.", "The crystal has an inversion, which with time reversal keeps every level twofold, so no band's spins are split.", "The remaining notes are on the crystal's structure and ground state.", "The gap of a halide in r²SCAN is typically 25 to 35% too narrow, by our tests."], "structure": {"cell": {"a": 3.889, "b": 13.05, "c": 9.519}, "sites": [["Na", "4c", 0, 0.2748, 0.25], ["Mg", "4a", 0, 0, 0], ["Br", "8f", 0, 0.3653, 0.557], ["Cl", "4c", 0, 0.9304, 0.25]], "relaxed_in": "r²SCAN", "starting_structure": "a calculated one from the Alexandria database"}, "values": {"r²SCAN_gap_without_the_coupling_eV": 4.72, "r²SCAN_gap_with_the_coupling_eV": 4.66, "valence_top_at": "Γ", "conduction_bottom_at": "Γ", "valence_spin_splitting_meV": 0, "valence_spin_splitting_coefficient_α_eV_Å": 0, "conduction_spin_splitting_meV": 0, "conduction_spin_splitting_coefficient_α_eV_Å": 0}, "ground_state": {"method": "r²SCAN", "program": "dft", "energy_above_hull_meV_per_atom": 36, "magnetic_order": "none"}, "notes_on_the_results": {"notes": ["Without the coupling, neither edge is a threefold level that lies clear of the other bands, so no split-off energy is given."]}, "run_times": {"this_property": ["r²SCAN+SOC single point with band energies (10 atoms, 48 k-points, with a search for the band edges over many further k-points): 11 s on 16 vCPUs (Intel Xeon)."]}}